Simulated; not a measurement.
{"formula": "SrSeO4", "space_group": "P2_1/c", "property": "elastic stiffness", "method": {"name": "r²SCAN, from the stresses under strains of about 1% with the atoms relaxed, at 0 K", "program": "dft", "known_error": "In our tests of r²SCAN on semiconductors and insulators without moments, the bulk modulus was typically 6% from the measured one (167 crystals), and the shear modulus 4%, mostly too high (57)."}, "notes": ["The constants are the independent ones, in Voigt's notation, with x along a and y in the plane of a and b.", "The first three moduli are a polycrystal's, as Hill's means of Reuss's and Voigt's bounds, and they give the sound speeds and the Debye temperature. The hydrostatic bulk modulus is a single crystal's, in the limit of zero pressure. The minimum conductivity is Cahill's estimate of what vibrations alone would carry in the same solid fully disordered, at high temperature, and isn't the crystal's.", "An elastically stable crystal can still have unstable vibrations.", "The remaining notes are on the crystal's structure and ground state.", "The gap in r²SCAN is typically 20 to 30% too narrow, by our tests."], "values": {"bulk_modulus_GPa": 61.0, "shear_modulus_GPa": 30.6, "young_modulus_GPa": 78.7, "poisson_ratio": 0.29, "elastically_stable": true, "elastic_constants_GPa": {"C11": 126, "C12": 30.7, "C13": 33.9, "C22": 118, "C23": 37.2, "C33": 107, "C44": 29.3, "C55": 23.4, "C66": 25.4, "C15": 0.4, "C25": -7.5, "C35": -7.8, "C46": -7.0}, "density_g_per_cm3": 4.38, "hydrostatic_bulk_modulus_GPa": 60.4, "bulk_modulus_bounds_GPa": [60.4, 61.6], "shear_modulus_bounds_GPa": [29.0, 32.2], "universal_anisotropy_index": 0.58, "bulk_over_shear_modulus": 1.99, "young_moduli_along_x_y_z_GPa": [111, 101, 88.9], "linear_compressibilities_along_x_y_z_per_TPa": [4.95, 5.48, 6.14], "longitudinal_sound_speed_km_per_s": 4.82, "transverse_sound_speed_km_per_s": 2.64, "mean_sound_speed_km_per_s": 2.95, "debye_temperature_K": 359, "minimum_lattice_thermal_conductivity_W_per_m_K": 0.94}, "measured": ["Measured: density 4.23 g/cm³ (monoclinic).", "Measured: density 4.25 g/cm³."], "structure": {"cell": {"a": 6.871, "b": 7.355, "c": 8.665, "beta": 127.03}, "sites": [["Sr", "4e", 0.1787, 0.1567, 0.2795], ["Se", "4e", 0.3085, 0.665, 0.1935], ["O", "4e", 0.1165, 0.6621, 0.6148], ["O", "4e", 0.1913, 0.5047, 0.2469], ["O", "4e", 0.3287, 0.6099, 0.0194], ["O", "4e", 0.4108, 0.2152, 0.1241]], "relaxed_in": "r²SCAN", "starting_structure": "a measured one from the Crystallography Open Database"}, "ground_state": {"method": "r²SCAN", "program": "dft", "energy_above_hull_meV_per_atom": 0, "magnetic_order": "none"}, "run_times": {"this_property": ["r²SCAN relaxation in a fixed cell for the elastic constants, 9 runs (24 atoms, 60 k-points): from 13 s (3 steps) to 27 s (6 steps) on 16 vCPUs (AMD EPYC), summing to 3.0 min."]}}